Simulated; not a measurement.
{"formula": "NiCoSnF6", "space_group": "P312", "property": "band gap", "method": {"name": "HSE06, without phonons or spin–orbit coupling, but for the values that name the coupling", "program": "dft", "known_error": "In our tests on 44 magnetic insulators of 3d metals, HSE06 missed the measured gap, mostly an edge of absorption, by 0.7 eV on average, and was usually too wide."}, "notes": ["Whether the gap is direct is judged in the zone of the magnetic cell, which is twice as large as the crystal's primitive cell and folds its bands.", "Excitations within a partly filled d shell can absorb light far below this gap.", "That is with the moments along c, and is only an estimate, since a magnet's band edges may be other states in the two methods.", "The remaining notes are on the crystal's structure and ground state.", "r²SCAN+U can choose the wrong magnetic order, or give one to a crystal that really has none."], "structure": {"cell": {"a": 5.327, "c": 5.112}, "sites": [["Ni", "1a", 0, 0, 0], ["Co", "1c", "1/3", "2/3", 0], ["Sn", "1f", "2/3", "1/3", 0.5], ["F", "6l", 0.0232, 0.3285, 0.2133]], "relaxed_in": "r²SCAN+U (U = 2.4 eV on Ni and 2.3 eV on Co)", "starting_structure": "a calculated one from the Alexandria database"}, "values": {"band_gap_eV": 4.57, "gap_type": "direct", "least_direct_gap_eV": 4.57, "band_gap_with_spin_orbit_eV": 4.56, "sizes_of_the_largest_moments_within_atomic_spheres_μB": {"Co": 2.66, "Ni": 1.76}}, "ground_state": {"method": "r²SCAN+U", "program": "dft", "energy_above_hull_meV_per_atom": 56, "band_gap_eV": 3.42, "band_gap_with_spin_orbit_eV": 3.41, "magnetic_order": "antiferromagnetic"}, "notes_on_the_results": {"notes": ["The gap with spin–orbit coupling is HSE06's, less the 0.01 eV that the coupling takes from the gap in r²SCAN+U on this structure."]}, "run_times": {"this_property": ["HSE06 single point with band energies (18 atoms, 32 k-points, bands at 2 k-points, spin-polarised): 73 s on 16 vCPUs (AMD EPYC)."]}}